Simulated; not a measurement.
{"formula": "Ba4MgZn", "space_group": "P4/mmm", "property": "plasma frequency and Fermi velocity", "method": {"name": "r²SCAN", "program": "The DFT code and BoltzTraP2 26.3.1", "known_error": "In our tests on 28 metals, its plasma frequencies missed the measured ones by 13% in the median and were mostly too high, most of all in the magnets Fe and FeSn, at 1.7 and 2.6 times the measured."}, "notes": ["BoltzTraP2 interpolated the bands from 198 irreducible k-points. The sums over the Fermi surface are at 300 K, without spin–orbit coupling. The plasma frequency is Drude's, unscreened. All electrons are taken to have one mean free path λ, which isn't calculated. Correlations that make electrons heavier are left out.", "These are the figures of the magnetic order that is given, and can change much with that order."], "caution": "The crystal's structure or ground state is in some doubt; see the notes after the results.", "structure": {"cell": {"a": 4.233, "c": 15.773}, "sites": [["Ba", "2g", 0, 0, 0.3799], ["Ba", "2h", 0.5, 0.5, 0.1409], ["Mg", "1a", 0, 0, 0], ["Zn", "1d", 0.5, 0.5, 0.5]], "relaxed_in": "r²SCAN", "starting_structure": "a calculated one from the Open Quantum Materials Database"}, "values": {"plasma_frequency_eV": 2.58, "rms_fermi_velocity_1e5_m_per_s": 3.55, "resistivity_times_mean_free_path_1e-16_ohm_m2": 27.9, "lowest_plasma_frequency_eV": 1.41, "highest_plasma_frequency_eV": 2.99, "resistivity_times_mean_free_path_along_best_axis_1e-16_ohm_m2": 21.3, "resistivity_times_mean_free_path_along_worst_axis_1e-16_ohm_m2": 73.3, "spin_polarisation_of_current_percent": 4}, "ground_state": {"method": "r²SCAN", "program": "dft", "energy_above_hull_meV_per_atom": 9, "magnetic_order": "ferrimagnetic"}, "notes_on_the_results": {"notes": ["The plasma frequency is 2.99 eV in the ab plane and 1.41 along c, with a root mean square of 2.58.", "The resistivity times λ is 21.3 × 10⁻¹⁶ Ω m² in the ab plane and 73.3 along c, with a harmonic mean of 27.9.", "The mean plasma frequency is 1.79 eV for the spin of the positive moments and 1.85 eV for the spin of the negative moments, which add in squares. In these sums the two spins have 0.56 and 0.39 states per eV and atom, with root-mean-square velocities of 3.21 and 3.98 × 10⁵ m/s. With one relaxation time, the current's spin polarisation is 4%, in favour of the spin of the negative moments.", "The remaining notes are on the crystal's structure and ground state.", "DFT often gives a metal weak moments that the real one lacks, so this one's may not be real."]}, "run_times": {"this_property": ["r²SCAN single point with band energies, 5 runs (6 atoms, 324 k-points, spin-polarised): from 20 s (bands at 84 k-points) to 40 s (bands at 320 k-points) on 16 vCPUs (AMD EPYC), summing to 2.4 min.", "BoltzTraP2, band interpolation and Boltzmann transport, 3 runs (6 atoms, 12 bands): from 4 s (40 irreducible k-points) to 5 s (198 irreducible k-points) on 4 vCPUs (AMD EPYC), summing to 14 s.", "Together these used 40 vCPU-minutes."]}}